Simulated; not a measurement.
{"formula": "Cu4Ag3", "space_group": "I4/mmm", "property": "plasma frequency and Fermi velocity", "method": {"name": "r²SCAN", "program": "The DFT code and BoltzTraP2 26.3.1", "known_error": "In our tests on 28 metals, its plasma frequencies missed the measured ones by 13% in the median and were mostly too high, most of all in the magnets Fe and FeSn, at 1.7 and 2.6 times the measured."}, "notes": ["BoltzTraP2 interpolated the bands from 3582 irreducible k-points. The sums over the Fermi surface are at 300 K, without spin–orbit coupling. The plasma frequency is Drude's, unscreened. All electrons are taken to have one mean free path λ, which isn't calculated. Correlations that make electrons heavier are left out."], "structure": {"cell": {"a": 2.848, "c": 24.095}, "sites": [["Cu", "4e", 0, 0, 0.1618], ["Cu", "4e", 0, 0, 0.2795], ["Ag", "2a", 0, 0, 0], ["Ag", "4e", 0, 0, 0.4124]], "relaxed_in": "r²SCAN", "starting_structure": "a calculated one from the Open Quantum Materials Database"}, "values": {"plasma_frequency_eV": 8.44, "rms_fermi_velocity_1e5_m_per_s": 11.7, "resistivity_times_mean_free_path_1e-16_ohm_m2": 8.27, "lowest_plasma_frequency_eV": 8.16, "highest_plasma_frequency_eV": 8.57, "resistivity_times_mean_free_path_along_best_axis_1e-16_ohm_m2": 7.75, "resistivity_times_mean_free_path_along_worst_axis_1e-16_ohm_m2": 9.54}, "ground_state": {"method": "r²SCAN", "program": "dft", "energy_above_hull_meV_per_atom": 57, "magnetic_order": "none"}, "notes_on_the_results": {"notes": ["The plasma frequency is 8.57 eV in the ab plane and 8.16 along c, with a root mean square of 8.44. On their own k-mesh, these sums have 0.28 states per eV and atom at the Fermi level.", "The resistivity times λ is 7.75 × 10⁻¹⁶ Ω m² in the ab plane and 9.54 along c, with a harmonic mean of 8.27.", "The remaining notes are on the crystal's structure and ground state.", "The crystal's relaxation began in space group Immm with 7 atoms in the primitive cell, and ended within 0.03 Å of the higher symmetry of space group I4/mmm."]}, "run_times": {"this_property": ["r²SCAN single point with band energies, 2 runs (7 atoms, 484 k-points): 18 s (bands at 92 k-points) and 25 s (bands at 198 k-points) on 4 vCPUs (Intel Xeon).", "r²SCAN single point with band energies, 11 runs (7 atoms, 484 k-points): from 6 s to 33 s (both of those: bands at 320 k-points) on 16 vCPUs, summing to 3.2 min.", "BoltzTraP2, band interpolation and Boltzmann transport, 4 runs (7 atoms, 7 bands): from 15 s (92 irreducible k-points) to 23 s (1,300 irreducible k-points) on 4 vCPUs (Intel Xeon), summing to 71 s.", "BoltzTraP2, band interpolation and Boltzmann transport (7 atoms, 7 bands, 3,582 irreducible k-points): 71 s on 32 vCPUs (AMD EPYC).", "Together these used 96 vCPU-minutes."]}}